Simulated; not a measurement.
{"formula": "Ba2Cu(AsO4)2", "space_group": "P-1", "property": "refractive index and optical absorption", "method": {"name": "r²SCAN by independent particles, moved to HSE06's gap, without excitons, local fields, phonons or spin–orbit coupling", "program": "dft", "known_error": "We have no test on magnets, and in our tests on 54 other crystals with direct gaps over 1.2 eV, it missed the refractive index measured below the gap by 3% on average."}, "notes": ["The onsets share the error of HSE06's gap. In our tests on nine magnetic oxides of copper, HSE06's gap was always wider than the measured one, by 1.4 eV on average.", "The remaining notes are on the crystal's structure and ground state.", "r²SCAN can choose the wrong magnetic order, or give one to a crystal that really has none."], "caution": "Some of these results are doubtful; see the notes after them.", "values": {"refractive_index_at_long_wavelengths": 1.75, "electronic_permittivity": 3.06, "refractive_index_at_589_nm": 1.77, "refractive_index_at_589_nm_by_polarisation": {"at 45° from c": 1.72, "at 21° from a": 1.79, "at 31° from b": 1.8}, "birefringence_at_long_wavelengths": 0.068, "birefringence_at_589_nm": 0.075, "abbe_number": 48, "onset_of_direct_absorption_at_1_per_μm_eV": 4.18, "onset_above_band_gap_eV": 0.03, "onset_of_direct_absorption_at_10_per_μm_eV": 5.28, "direct_absorption_at_589_nm_per_μm": 0, "efficiency_of_an_ideal_solar_cell_0.5_μm_thick_by_direct_absorption_percent": 0.0}, "structure": {"cell": {"a": 4.969, "b": 5.536, "c": 7.538, "alpha": 77.52, "beta": 80.82, "gamma": 82.91}, "sites": [["Ba", "2i", 0.2021, 0.4877, 0.6979], ["Cu", "1a", 0, 0, 0], ["As", "2i", 0.3724, 0.0793, 0.248], ["O", "2i", 0.2147, 0.2311, 0.0611], ["O", "2i", 0.2914, 0.2642, 0.4016], ["O", "2i", 0.2803, 0.9194, 0.8069], ["O", "2i", 0.2827, 0.7877, 0.3119]], "relaxed_in": "r²SCAN", "starting_structure": "a calculated one from the Open Quantum Materials Database"}, "ground_state": {"method": "r²SCAN", "program": "dft", "energy_above_hull_meV_per_atom": 33, "magnetic_order": "antiferromagnetic"}, "notes_on_the_results": {"notes": ["Every transition is moved up by 2.29 eV, which makes the least direct gap 4.18 eV, as in HSE06. The band gap in HSE06 is 4.14 eV, and without phonons nothing is absorbed between the two.", "The transition across r²SCAN's least direct gap is forbidden or nearly so: its Kane energy 2|p|²/m is under 0.01 eV. No transition at that point up to 3.0 eV higher has a mean Kane energy of 1 eV.", "Up to 11 eV, the mean ε₂, smoothed by 0.1 eV, has peaks of 0.99 at 5.4 eV, 0.73 at 7.1 eV and 3.1 at 8.9 eV.", "The shift exceeds the gap that it corrects, so the strength of the absorption near the edge is uncertain. Where that absorption is strong, the index is uncertain too, even at long wavelengths. In a magnet one shift for all transitions is crude, and those within an ion's own shell, which colour many such crystals, are missing.", "The remaining notes are on the crystal's structure and ground state.", "Without a U, the gap in r²SCAN of a compound with moments on an open d shell can be several times too narrow."]}, "run_times": {"this_property": ["HSE06 single point with band energies (26 atoms, 24 k-points, bands at 7 k-points, spin-polarised): 71 s on 16 vCPUs (AMD EPYC).", "r²SCAN single point with independent-particle optics (26 atoms, 112 k-points, 220 bands, k·p interpolation between the k-points, spin-polarised): 1.9 min on 16 vCPUs (AMD EPYC).", "r²SCAN single point with independent-particle optics (26 atoms, 112 k-points, 1 k-point for the optics, 58 empty bands, spin-polarised): 57 s on 16 vCPUs (AMD EPYC).", "Together these used 65 vCPU-minutes."]}}